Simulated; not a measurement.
{"formula": "Li4BaZn3F12", "space_group": "R32", "property": "relaxed structure and formation energy", "method": {"name": "r²SCAN", "program": "dft", "known_error": "On oxides and halides in our tests, it missed measured formation enthalpies by 0.07 eV per atom and volumes by 1% on average. Its competing phases and elements may have used any of our builds. Put on one zero, their energies agreed within 0.13 meV per atom in nine of ten, but about one magnetic run in fifty ended in another state."}, "notes": ["A learned potential took the relaxation's first steps, and DFT finished it. No distortion of lower symmetry was looked for, except any that an order of spins or orbitals brings, so the crystal may be unstable against one.", "The hull is built from a list of measured and predicted phases of these elements, in the same method. Most of those were relaxed by a learned potential and then loosely by DFT, which in a few left the potential's cell as it was.", "A label such as Li1 counts that element's sites, in the structure's order.", "The formation energy is relative to bcc Li, bcc Ba, hcp Zn and F₂ molecules.", "Our list of phases has no other structure of this formula, so none was compared.", "The gap of a halide in r²SCAN is typically 25 to 35% too narrow, by our tests."], "structure": {"cell": {"a": 10.975, "c": 7.398}, "sites": [["Li", "3a", 0, 0, 0], ["Li", "9d", 0.4316, 0, 0], ["Ba", "3b", 0, 0, 0.5], ["Zn", "9e", 0.5667, 0, 0.5], ["F", "9d", 0.594, 0, 0], ["F", "9d", 0.8368, 0, 0], ["F", "18f", 0.061, 0.229, 0.6803]], "relaxed_in": "r²SCAN", "before_relaxation": {"source": "a calculated one from the Alexandria database", "space_group": "R32", "cell": {"a": 11.164, "c": 7.609}, "sites": [["Li", "3a", 0, 0, 0], ["Li", "9d", 0.4323, 0, 0], ["Ba", "3b", 0, 0, 0.5], ["Zn", "9e", 0.5665, 0, 0.5], ["F", "9d", 0.595, 0, 0], ["F", "9d", 0.8358, 0, 0], ["F", "18f", 0.0595, 0.2257, 0.6825]]}}, "values": {"formation_energy_eV_per_atom": -2.993, "energy_above_hull_meV_per_atom": 84, "cohesive_energy_eV_per_atom": 4.16, "band_gap_eV": 5.75, "gap_is_direct": false, "least_direct_gap_eV": 5.8, "density_g_per_cm3": 3.8, "volume_Å3_per_atom": 12.86, "magnetic_order": "none", "dimensions_of_bonding": 3, "is_polar": false, "nearest_neighbours_Å": {"Li–F": 1.78, "Zn–F": 2.0, "Ba–F": 2.62}, "neighbours": {"Li1 and Li2": "3 F at 1.78 to 1.79 Å [LiF₃ trigonal plane]", "Ba": "6 F at 2.62 Å", "Zn": "6 F (2 at 2.00, 2 at 2.04 and 2 at 2.06 Å) [ZnF₆ octahedron, angles 81 to 98°]", "F1 and F2": "1 Li at 1.78 to 1.79 Å and 2 Zn at 2.04 to 2.06 Å", "F3": "1 Li at 1.78 Å, 1 Zn at 2.00 Å and 1 Ba at 2.62 Å"}, "shortest_distances_of_other_pairs_Å": {"Li–Li": 3.09, "Zn–Zn": 3.11, "Li–Zn": 3.46, "Li–Ba": 3.48}, "lowest_mixture_of_other_formulas": [{"formula": "Ba2Zn7F18", "space_group": "P-1", "share_of_atoms": 0.506, "formation_energy_eV_per_atom": -2.968, "structure_is_from": "the Materials Project"}, {"formula": "LiF", "space_group": "Fm-3m", "share_of_atoms": 0.4, "formation_energy_eV_per_atom": -3.171, "structure_is_from": "the Materials Project"}, {"formula": "Ba2Zn3F10", "space_group": "C2/m", "share_of_atoms": 0.094, "formation_energy_eV_per_atom": -3.253, "structure_is_from": "the Materials Project"}], "energy_above_that_mixture_meV_per_atom": 84}, "notes_on_the_results": {"notes": ["Through its 3 F, Li1 shares corners with 6 Zn. Through its 3 F, Li2 shares corners with 2 Ba and 4 Zn. Through its 6 F, Ba shares corners with 6 Li and 6 Zn. Through its 6 F, Zn shares edges with 2 Zn, and corners with 6 Li and 2 Ba.", "No moments survive from a start with parallel spins.", "The band gap is indirect, from a point near k = (0.06, 0.89, 0.17) to Γ. The least direct gap lies at Γ. Here k is in the reciprocal axes of the conventional cell."]}, "run_times": {"relaxation_and_ground_state": ["The learned potential PET-MAD, first guess at the structure, which DFT may not use (20 atoms): 11 s on 4 vCPUs (Intel Xeon).", "r²SCAN single point, 2 runs (20 atoms): 22 s (54 k-points, spin-polarised) and 24 s (175 k-points) on 4 vCPUs (Intel Xeon).", "r²SCAN relaxation (20 atoms, 54 k-points, 5 steps): 10 s on 16 vCPUs (Intel Xeon).", "r²SCAN single point with band energies, 2 runs (20 atoms, 54 k-points): 15 s (bands at 28 k-points) and 17 s (bands at 33 k-points) on 4 vCPUs (Intel Xeon).", "Together these used 8.6 vCPU-minutes."]}}